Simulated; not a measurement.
{"material": "amorphous As₃₁Ge₂₅Se₄₄", "nominal_atomic_percent": {"As": 31.0, "Ge": 25.0, "Se": 44.0}, "how_its_cells_were_made": "A learned potential (a NEP) cooled 6 melts of about 100 atoms (starting temperature 1200 K) at 0.7 K/ps, under 0.3 GPa, and another, PET-MAD, annealed them. VASP, in r²SCAN+rVV10 without spin, then relaxed each glass's atoms and volume at 0 K. The melts were cooled under a load, which was chosen to bring six trial glasses near their measured densities. So fast a quench leaves more disorder than a real glass has, and the composition may really crystallise or unmix.", "cell": "Number 2 of 6. One cell's values scatter about the glass's.", "atoms_in_the_cell": {"As": 32, "Ge": 26, "Se": 45}, "structure": {"method": "A learned potential's quench, last relaxed in r²SCAN+rVV10 by our DFT code.", "cubic_cell_side_angstrom": 14.477, "positions_angstrom": {"As": [[9.6, 6.85, 9.64], [12.64, 1.76, 4.9], [6.38, 8.07, 7.01], [1.69, 8.62, 3.18], [8.68, 3.44, 2.77], [11.05, 10.54, 14.34], [10.52, 2.24, 12.68], [4.6, 6.23, 6.9], [8.72, 9.93, 0.33], [8.72, 0.62, 4.33], [7.45, 3.47, 11.58], [5.81, 6.7, 3.86], [2.64, 14.13, 2.52], [13.67, 14.01, 4.79], [11.13, 4.81, 9.71], [11.89, 2.22, 2.6], [5.5, 8.43, 9.36], [9.61, 13.01, 3.19], [7.61, 13.35, 1.74], [2.07, 9.03, 7.64], [1.75, 10.86, 5.98], [3.97, 10.25, 8.74], [8.98, 6.63, 12.07], [0.66, 3.49, 7.29], [5.0, 9.69, 5.64], [3.05, 7.79, 5.82], [5.1, 8.46, 2.33], [6.77, 5.82, 11.24], [13.16, 7.19, 11.76], [4.85, 5.36, 0.01], [13.33, 4.42, 5.75], [8.58, 6.93, 0.74]], "Ge": [[8.75, 4.49, 0.55], [13.25, 7.95, 1.45], [0.17, 10.21, 10.7], [5.22, 2.48, 11.15], [5.01, 4.9, 2.44], [12.78, 7.91, 7.86], [10.79, 10.84, 11.85], [2.17, 12.94, 7.33], [6.54, 9.92, 3.7], [5.3, 14.05, 9.74], [1.79, 6.4, 2.03], [1.9, 12.34, 13.59], [8.15, 6.95, 3.16], [8.13, 8.91, 12.59], [2.49, 11.13, 10.51], [3.31, 1.19, 13.38], [10.5, 1.2, 5.89], [14.16, 8.34, 4.61], [11.22, 14.4, 1.85], [11.28, 4.67, 7.23], [6.19, 7.38, 0.41], [0.17, 0.03, 2.55], [5.61, 11.47, 7.21], [0.85, 0.35, 6.42], [12.53, 14.01, 12.86], [8.48, 13.78, 7.93]], "Se": [[7.98, 11.5, 7.54], [13.12, 12.97, 1.53], [10.82, 14.03, 7.55], [2.04, 2.28, 5.7], [3.7, 1.39, 1.24], [9.48, 3.14, 6.84], [0.48, 9.55, 1.32], [7.25, 0.4, 6.18], [10.77, 6.95, 6.72], [14.07, 5.73, 1.34], [2.84, 12.11, 1.32], [5.8, 8.78, 13.0], [1.86, 13.31, 9.64], [14.46, 6.6, 6.36], [14.1, 1.48, 8.16], [13.27, 5.91, 9.57], [11.74, 8.22, 14.13], [7.83, 0.01, 10.05], [3.8, 11.58, 12.44], [7.15, 3.09, 13.96], [10.97, 4.08, 14.19], [4.42, 13.51, 6.64], [7.8, 12.07, 14.2], [13.84, 10.43, 5.74], [8.73, 9.08, 4.09], [11.67, 8.82, 10.7], [14.11, 2.2, 1.75], [10.2, 0.18, 14.13], [5.37, 0.36, 12.39], [12.63, 1.87, 11.78], [14.35, 11.33, 12.92], [12.08, 8.11, 3.5], [4.69, 1.88, 8.97], [2.76, 4.61, 3.25], [8.57, 10.61, 11.01], [1.27, 0.09, 13.05], [0.87, 8.03, 11.61], [3.25, 3.28, 12.29], [2.89, 6.77, 14.44], [6.31, 3.02, 3.14], [3.93, 6.59, 9.22], [11.51, 12.84, 10.88], [6.17, 12.24, 3.32], [7.6, 5.55, 8.97], [9.53, 5.27, 4.06]]}}, "density": {"method": "The volume that VASP's r²SCAN+rVV10 gave after the learned potential's quench.", "known_error": "It was about 4% under the measured density in 32 chalcogenide glasses and films.", "g_per_cm3": 4.29}, "thermal_conductivity": {"method": "Calculated by the harmonic theory of Allen and Feldman, in r²SCAN+rVV10 without spin, by our plane-wave PAW DFT code. That relaxed the cell's atoms again at its volume, to 0.003 eV/Å, and found its force constants by perturbation theory, at 300 eV and Γ. They were interpolated to 4×4×4 wavevectors, with the long-ranged forces of the Born charges. A mode's diffusivity sums its couplings to the others by the heat flux, and we gave that sum's delta function a Gaussian's standard deviation of 0.43 meV, which is four spacings of the lower half of the modes. The modes have Bose–Einstein statistics, and the structure is frozen at every temperature. Anharmonicity, the long free paths of sound waves, any electrons' heat and a film's interfaces are left out.", "known_error": "It usually reads low, and it failed its check on changes. For about 35 chalcogenide glasses and films at room temperature, it gave a median of about 0.75 of the measured value, and 0.6 to 1.15 for eight in ten. Most bulk selenides read about 0.7, as did Ge₂Sb₂Te₅, the best-measured film, while one laboratory's films and two Te-rich glasses mostly read high. It followed the changes among bulk Ge–Ga–Se glasses, but among like tellurides it did worse than assuming none. Other temperatures are unchecked, and many such glasses soften or crystallise below 600 K.", "cautions": ["Some of these results are doubtful; see the notes after them."], "at_300_k_w_per_m_k": 0.151, "along_x_y_and_z_at_300_k_w_per_m_k": [0.147, 0.16, 0.146], "by_temperature_w_per_m_k": {"100 K": 0.135, "150 K": 0.144, "200 K": 0.148, "250 K": 0.15, "300 K": 0.151, "400 K": 0.152, "500 K": 0.153, "600 K": 0.153}, "notes_on_the_results": {"cautions": ["In this cell, some interpolated modes away from Γ are imaginary, and are left out."]}}, "dielectric_response": {"method": "Perturbation theory in r²SCAN+rVV10 by our DFT code, on one shifted k-point, with the ions' part from the harmonic modes at Γ. One soft mode can dominate that part in a cell.", "known_error": "These weren't checked against measurements, and defect levels in a quenched cell's gap can inflate them. In 99 chalcogenide cells the electronic constant was a median 6% above that of a method in VASP, and the static one 9%. In this cell, the program warned that the k-points may be too few for this response.", "electronic_dielectric_constant": 8.43, "static_dielectric_constant": 37.0, "mean_born_charges_e": {"As": 0.36, "Ge": 2.04, "Se": -1.44}}, "run_times": ["r²SCAN+rVV10 relaxation, perturbation theory with a field and Allen–Feldman sums in our DFT code (103 atoms): 1,204 s on 16 vCPUs (AMD EPYC)."]}